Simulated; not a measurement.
{"formula": "MoFeNiPt", "space_group": "I-4m2", "property": "relaxed structure and formation energy", "method": {"name": "r²SCAN", "program": "dft", "known_error": "On magnetic metals in our tests, it missed measured formation enthalpies by 0.08 eV per atom and volumes by 2% on average. Its competing phases and elements may have used any of our builds. Put on one zero, their energies agreed within 0.13 meV per atom in nine of ten, but about one magnetic run in fifty ended in another state."}, "notes": ["A learned potential took the relaxation's first steps, and DFT finished it. No distortion of lower symmetry was looked for, except any that an order of spins or orbitals brings, so the crystal may be unstable against one.", "The values with spin–orbit coupling rest on a further run, with no atom moved and the spins started along c. All the others leave it out.", "The hull is built from a list of measured and predicted phases of these elements, in the same method. Most of those were relaxed by a learned potential and then loosely by DFT, which in a few left the potential's cell as it was.", "In our tests the cohesive energies of 22 transition metals missed by 0.4 eV per atom on average, and a compound carries its elements' errors in proportion.", "The states at the Fermi level are averaged over about 0.1 eV.", "Our list of phases has no other structure of this formula, so none was compared.", "r²SCAN puts the magnetic metals Cr, Fe and Co too low in energy beside many of their compounds, so one that has been made can seem unstable, most of all where that element is among its competing phases. In our tests, the formation energies of CoSb, Co₂P, Zr₂Co, HfCo₂, FeGe, FeSi and Cr₃Si lay about 0.1 to 0.2 eV per atom above measured ones, but those of Pt's alloys with Cr or Fe (CrPt₃, FePt, FePt₃ and Fe₃Pt) lay about as far below.", "r²SCAN can give a metal moments that are too large, or that the real one lacks, and can choose the wrong order."], "structure": {"cell": {"a": 3.675, "c": 7.841}, "sites": [["Mo", "2a", 0, 0, 0], ["Fe", "2b", 0, 0, 0.5], ["Ni", "2c", 0, 0.5, 0.25], ["Pt", "2d", 0, 0.5, 0.75]], "relaxed_in": "r²SCAN", "before_relaxation": {"source": "a calculated one from the Alexandria database", "space_group": "I-4m2", "cell": {"a": 3.682, "c": 7.909}, "sites": [["Mo", "2a", 0, 0, 0], ["Fe", "2b", 0, 0, 0.5], ["Ni", "2c", 0, 0.5, 0.25], ["Pt", "2d", 0, 0.5, 0.75]]}}, "values": {"formation_energy_eV_per_atom": -0.118, "energy_above_hull_meV_per_atom": 110, "cohesive_energy_eV_per_atom": 5.28, "band_gap_eV": 0.0, "states_at_fermi_level_per_eV_per_atom": 0.72, "unenhanced_sommerfeld_coefficient_mJ_per_K2_per_mol_of_atoms": 1.69, "density_g_per_cm3": 12.72, "volume_Å3_per_atom": 13.24, "magnetic_order": "ferromagnetic", "kind_of_order_is_decided_in_this_method": true, "net_moment_μB_per_formula_unit": 2.44, "formation_energy_with_spin_orbit_eV_per_atom": -0.118, "band_gap_with_spin_orbit_eV": 0.0, "states_at_fermi_level_with_spin_orbit_per_eV_per_atom": 0.72, "dimensions_of_bonding": 3, "is_polar": false, "nearest_neighbours_Å": {"Mo–Fe": 2.6, "Ni–Pt": 2.6}, "neighbours": {"Mo": "4 Fe at 2.60 Å, 4 Ni at 2.69 Å and 4 Pt at 2.69 Å [cuboctahedron]", "Fe": "4 Mo at 2.60 Å, 4 Ni at 2.69 Å and 4 Pt at 2.69 Å [cuboctahedron]", "Ni": "4 Pt at 2.60 Å, 4 Mo at 2.69 Å and 4 Fe at 2.69 Å [cuboctahedron]", "Pt": "4 Ni at 2.60 Å, 4 Mo at 2.69 Å and 4 Fe at 2.69 Å [cuboctahedron]"}, "shortest_distances_of_other_pairs_Å": {"Mo–Mo": 3.68, "Fe–Fe": 3.68, "Ni–Ni": 3.68, "Pt–Pt": 3.68}, "lowest_mixture_of_other_formulas": [{"formula": "Fe2NiPt", "space_group": "P4/mmm", "share_of_atoms": 0.4, "formation_energy_eV_per_atom": -0.246, "structure_is_from": "Alexandria"}, {"formula": "MoPt", "space_group": "Pmma", "share_of_atoms": 0.3, "formation_energy_eV_per_atom": -0.348, "structure_is_from": "the Materials Project"}, {"formula": "FeNi3", "space_group": "Pm-3m", "share_of_atoms": 0.2, "formation_energy_eV_per_atom": -0.13, "structure_is_from": "the Materials Project"}, {"formula": "Mo", "share_of_atoms": 0.1}], "energy_above_that_mixture_meV_per_atom": 110}, "notes_on_the_results": {"notes": ["The formation energy is relative to bcc Mo, ferromagnetic bcc Fe, ferromagnetic fcc Ni and fcc Pt."]}, "run_times": {"relaxation_and_ground_state": ["The learned potential PET-OMat, first guess at the structure, which DFT may not use (4 atoms): 8 s on 4 vCPUs (AMD EPYC).", "r²SCAN single point, 2 runs (4 atoms, spin-polarised): 19 s (200 k-points) and 29 s (864 k-points, light settings) on 4 vCPUs (AMD EPYC).", "r²SCAN relaxation (4 atoms, 800 k-points, spin-polarised, 5 steps): 19 s on 4 vCPUs (AMD EPYC).", "r²SCAN relaxation, 7 runs (spin-polarised): from 11 s (8 atoms, 400 k-points, 5 steps) to 53 s (16 atoms, 192 k-points, 6 steps) on 16 vCPUs, summing to 3.5 min.", "r²SCAN single point, 6 runs: from 8 s (4 atoms, 864 k-points, light settings) to 51 s (8 atoms, 784 k-points, spin-polarised) on 4 vCPUs (AMD EPYC), summing to 2.2 min.", "r²SCAN single point, 7 runs (spin-polarised): from 17 s (8 atoms, 512 k-points, light settings) to 2.7 min (16 atoms, 1,200 k-points) on 16 vCPUs (AMD EPYC), summing to 6.5 min.", "r²SCAN single point with band energies (4 atoms, 4,800 k-points, bands at 336 k-points, spin-polarised): 21 s on 16 vCPUs (AMD EPYC).", "r²SCAN single point with density of states (4 atoms, 3,456 k-points, spin-polarised): 14 s on 16 vCPUs (AMD EPYC).", "r²SCAN+SOC single point with density of states (4 atoms, 3,456 k-points): 40 s on 16 vCPUs (AMD EPYC).", "Together these used 3.2 vCPU-hours."]}}